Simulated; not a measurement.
{"title": "InCl₃(g) → InCl₂* + Cl*, at two neighbouring rebonded atoms at a step's foot (bare Si and bare Si) on otherwise H-covered Si(001)-2×1 with rebonded SB steps", "sort": "dissociative adsorption", "process": "epitaxy on Si from the vapour, or its doping, pretreatment or contamination", "equation": "InCl₃(g) → InCl₂* + Cl*", "surface": "H-covered Si(001)-2×1 with rebonded SB steps: a strip of the top layer, three dimers long, that repeats every eight surface spacings. The steps cross its dimer rows, and the lower terrace's first atoms are bonded to their edges. Each dangling bond bears H, except at the reacting site. The site is two neighbouring rebonded atoms at a step's foot (Si and Si), which are bare. What it costs to uncover a site isn't counted. In the equation, * marks a group on the surface.", "molecules": ["indium trichloride"], "series": [{"series": "dissociative adsorption, as the face changes (reaction: InCl₃(g) → InCl₂* + Cl*; crystal: Si; cover of the other sites: H)", "what_changes": "the face", "here": "(001)-2×1 with rebonded SB steps, at two neighbouring rebonded atoms at a step's foot (bare Si and bare Si)"}, {"series": "dissociative adsorption, as the reaction changes (crystal: Si; face: (001)-2×1 with rebonded SB steps; cover of the other sites: H; at two neighbouring rebonded atoms at a step's foot (bare Si and bare Si))", "what_changes": "the reaction", "here": "InCl₃(g) → InCl₂* + Cl*"}], "method": {"slab": "The slab has 7 atomic layers, and was built at the bulk's r²SCAN+rVV10 lattice constants. Its lowest two layers are held, as is the underside's ending of H. The top's reconstruction and cover were chosen, and weren't tested against others. For this record DFT relaxed all but the 128 held atoms of the slab's 294 (Si₂₀₄H₉₀), in a periodic cell of 15.37 by 30.75 Å at 90° (4.73 nm²) that is 25 Å high.", "dft": "Plane-wave PAW DFT in our DFT code, with a cutoff of 510 eV (around which the plane waves fade out), the single k-point (0.25, 0.25), Gaussian smearing of 0.02 eV and a dipole correction. Each gas is one molecule in a box, at the same cutoff. Structures were converged on r²SCAN+rVV10's own forces, to 0.03 eV/Å unless a doubt says otherwise, by our optimiser, in which a learned potential only chooses the next point. Each energy is then a single point with a search for lower electronic states, magnetic ones included. The values in HSE06-D3(BJ), rev-vdW-DF2, RPBE and ωB97M-V are such single points on r²SCAN+rVV10's structures, and not those methods' own minima or saddles. RPBE has no dispersion term, so can put a state that dispersion binds, as it does a large adsorbed molecule, far too high.", "search": "Paths were searched with the potential PET-MAD (PET-MAD-S 1.6, learned from r²SCAN without spin), with D3(BJ) added. From 2 choices of reacting atoms it relaxed 80 poses with the bonds half made, tried to climb from 14 of them to saddles, and drove the bonds from 26 other starts, and found 26 paths, repeats included. One of the lowest paths was then tried in DFT. A lower path, or another reaction altogether, may exist. Any barrier between the gas and the path's start wasn't searched for in DFT."}, "known_errors": ["This sort of step missed our check against measurements. Against 3 measured activation energies of hydrides' and HCl's sticking on Si(001) and Ge(001), with zero-point terms added and the lowest of our mechanisms for each, r²SCAN+rVV10 was off by 0.33 eV on average (98% of their mean size), and too low in each. On the same structures the error was 0.26 eV (77%) in HSE06-D3(BJ), 0.21 eV (62%) in rev-vdW-DF2, 0.19 eV (57%) in RPBE. An apparent activation energy of sticking is only a rough measure of the saddle's energy from the gas.", "In 94 random steps of this kind, a second search with two to four times the tries found a path more than 0.1 eV lower, or one with no barrier, in 6, where barriers averaged 1.0 eV. Six slower ones hadn't ended, and neither search can find a mechanism that wasn't among its routes.", "On our structures, mostly of non-metals, VASP's single points repeated 133 of r²SCAN+rVV10's barriers to 0.008 eV on average (1% of their mean size), and 159 reaction energies to 0.012 eV (1%). A finer k-mesh moved such values by under 0.01 eV on average (under 1%), and by 0.17 eV at most.", "Energies are electronic ones, extrapolated to no smearing, with no zero-point, thermal or entropy terms and no spin–orbit coupling. They hold for this slab and coverage, and the slab's size wasn't varied for this case."], "reacting_bonds": {"site_and_mechanism": "InCl₂ goes to a surface Si atom and Cl to the other", "bonds_to_form": ["In295–Si24", "Cl296–Si23"], "bonds_to_break": ["In295–Cl296"]}, "outcome": "No saddle was found, and the barrier is unknown. The path's start and end are nearly one structure, at -3.35 eV from the reactants apart, and the way there wasn't calculated.", "values": [{"quantity": "barrier", "definition": "No saddle was found, in r²SCAN+rVV10. The other methods didn't test that.", "eV": null}, {"quantity": "reaction energy", "definition": "The energy of the path's end less that of the reactants apart. It's negative where the step releases energy. The product is the minimum in which this path ends, and may not be the lowest.", "eV": null, "withheld_because": ["The path's end isn't the equation's product, since In295–Cl296 formed again as it relaxed."]}], "states": {"about": "All of these are r²SCAN+rVV10's, unless a key names another method. An atom's number is its place in the cell, and a bonded neighbour is any atom within about 1.3 times the sum of the covalent radii, which at a saddle can be a mere contact. Bader's charges are left out where their basins were doubtful, and on a slab with covalent bonds between like atoms, where their signs can mislead. Löwdin's are on another scale, and are too positive by the electrons that their orbitals miss, as their mean shows. Atoms' moments are Hirshfeld's. A slab's gap and edges are those of the whole thin slab at its k-points, surface states and underside included, so they aren't the material's own. Those points omit Γ, so they can overstate even the slab's gap, and serve only to compare states. Where a molecule has no bound empty level, its LUMO is a state of its box. The dipole is the whole cell's, and is positive where its positive end is on top.", "in_order": [{"state": "the surface before the step", "is": "a minimum", "bonded_neighbours_Å": {"Si23": "Si55 2.37, Si54 2.38, Si27 2.50", "Si24": "Si55 2.37, Si56 2.38, Si28 2.50"}, "loewdin_charges_e": {"Si23": 0.04, "Si24": 0.04, "mean of all atoms": 0.04}, "moments_muB": {"cell": 0.0, "Si24": -0.59, "Si23": 0.59}, "gap_eV": {"r²SCAN+rVV10": 1.2, "HSE06-D3(BJ)": 1.56}, "band_edges_from_the_vacuum_eV": {"r²SCAN+rVV10": {"highest_filled": -5.09, "lowest_empty": -3.89}, "HSE06-D3(BJ)": {"highest_filled": -5.27, "lowest_empty": -3.71}}, "dipole_e_Å": 0.45}, {"state": "the arriving gas", "is": "a molecule of InCl₃", "lengths_Å": {"In295–Cl296": 2.3}, "bonded_neighbours_Å": {"In295": "Cl298 2.30, Cl297 2.30, Cl296 2.30", "Cl296": "In295 2.30"}, "loewdin_charges_e": {"In295": 1.04, "Cl296": -0.29, "mean of all atoms": 0.04}, "homo_lumo_gap_eV": {"r²SCAN+rVV10": 4.79, "HSE06-D3(BJ)": 5.73}}, {"state": "the path's end", "is": "a minimum", "lengths_Å": {"In295–Si24": 2.56, "Cl296–Si23": 2.14, "In295–Cl296": 2.89}, "bonded_neighbours_Å": {"Si23": "Cl296 2.14, Si55 2.38, Si54 2.40, Si27 2.51", "Si24": "Si55 2.39, Si56 2.40, Si28 2.50, In295 2.56", "In295": "Cl297 2.34, Cl298 2.37, Cl296 2.89, Si24 2.56", "Cl296": "Si23 2.14, In295 2.89"}, "loewdin_charges_e": {"Si23": 0.34, "Si24": -0.06, "In295": 0.69, "Cl296": -0.16, "mean of all atoms": 0.04}, "gap_eV": {"r²SCAN+rVV10": 1.42, "HSE06-D3(BJ)": 1.85}, "dipole_e_Å": -0.3}]}, "structures": {"about": "Positions in Å of the reacting groups and the atoms that hold them, with the vacuum along +z. The slab is periodic in its plane, so two bonded atoms may be printed a cell apart. The minima and saddles are r²SCAN+rVV10's.", "the path's end": "Si23 7.74 10.64 13.65; Si24 11.49 10.66 13.71; Si27 7.76 13.15 13.58; Si28 11.47 13.16 13.55; Si54 5.75 9.86 12.56; Si55 9.63 9.85 12.44; Si56 13.46 9.87 12.58; In295 10.77 10.14 16.11; Cl296 7.94 9.83 15.62; Cl297 10.89 8.23 17.46; Cl298 10.33 12.13 17.33"}, "run_times": ["relaxations with the learned potential PET-MAD and D3(BJ) (294 atoms): 71 s on 8 vCPUs (AMD EPYC).", "r²SCAN+rVV10 relaxation in our DFT code, with the learned potential PET-MAD choosing the steps, 5 runs (294 atoms): 147 to 1,146 s each on 16 vCPUs (AMD EPYC, Intel Xeon).", "a run of our DFT code that needed more memory, 7 runs (294 to 298 atoms): 165 to 494 s each on 16 vCPUs (AMD EPYC, Intel Xeon).", "r²SCAN+rVV10 single point in our DFT code, with a search for lower electronic states, 7 runs (294 to 298 atoms): 301 to 699 s each on 32 vCPUs (AMD EPYC, Intel Xeon).", "search for the step's paths with the learned potential PET-MAD and D3(BJ) (298 atoms): 2,315 s on 16 vCPUs (Intel Xeon).", "r²SCAN+rVV10 relaxation of a molecule in our DFT code, with the learned potential PET-MAD choosing the steps (4 atoms): 26 s on 8 vCPUs (AMD EPYC).", "r²SCAN+rVV10 single point of a molecule in our DFT code, with a search for lower electronic states (4 atoms): 24 s on 8 vCPUs (AMD EPYC).", "r²SCAN+rVV10 search for saddles and their ends in our DFT code, with the learned potential PET-MAD choosing the steps (298 atoms): 3,838 s on 32 vCPUs (Intel Xeon).", "r²SCAN+rVV10 relaxation in our DFT code, with the learned potential PET-MAD choosing the steps (298 atoms): 893 s on 32 vCPUs (Intel Xeon).", "rev-vdW-DF2 single point of a molecule in our DFT code, with a search for lower electronic states (4 atoms): 22 s on 8 vCPUs (AMD EPYC).", "RPBE single point of a molecule in our DFT code, with a search for lower electronic states (4 atoms): 12 s on 8 vCPUs (AMD EPYC).", "HSE06-D3(BJ) single point of a molecule in our DFT code, with a search for lower electronic states (4 atoms): 26 s on 8 vCPUs (AMD EPYC).", "ωB97M-V single point of a molecule in our DFT code, with a search for lower electronic states (4 atoms): 160 s on 8 vCPUs (Intel Xeon).", "rev-vdW-DF2 single point in our DFT code, with a search for lower electronic states, 2 runs (294 to 298 atoms): 193 to 221 s each on 32 vCPUs (AMD EPYC, Intel Xeon).", "RPBE single point in our DFT code, with a search for lower electronic states, 2 runs (294 to 298 atoms): 296 to 316 s each on 16 vCPUs (AMD EPYC, Intel Xeon).", "HSE06-D3(BJ) single point in our DFT code, with a search for lower electronic states (294 atoms): 47 s on one H200.", "ωB97M-V single point in our DFT code, with a search for lower electronic states (294 atoms): 289 s on one H200.", "HSE06-D3(BJ) single point in our DFT code, with a search for lower electronic states (298 atoms): 1,158 s on 32 vCPUs (AMD EPYC).", "a run of our DFT code that needed more memory (298 atoms): 3,174 s on 32 vCPUs (AMD EPYC 9755).", "ωB97M-V single point in our DFT code, with a search for lower electronic states (298 atoms): 12,666 s on 60 vCPUs (Intel Xeon).", "r²SCAN+rVV10 force constants by finite differences in our DFT code, 2 runs (294 to 298 atoms): 3,369 to 4,461 s each on 16 vCPUs (AMD EPYC, Intel Xeon).", "r²SCAN+rVV10 force constants by finite differences in our DFT code (4 atoms): 139 s on 8 vCPUs (Intel Xeon).", "search for the lowest product with the learned potential PET-MAD and D3(BJ) (298 atoms): 527 s on 16 vCPUs (AMD EPYC)."]}